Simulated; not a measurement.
{"formula": "TaW3", "space_group": "Cmcm", "property": "orbital make-up of the electronic states", "method": {"name": "r²SCAN, with Löwdin's projections of the states", "program": "our DFT code", "known_error": "In our tests on 61 crystals, our DFT code and VASP agreed within 0.05 eV on a centre and 1 point on a share nine times in ten, but another choice of orbitals often changes a share by 10 to 60% of itself, and typically moves a centre by 0.1 eV, or by 0.3 for an early metal's d and 0.7 for a metal's p."}, "notes": ["Our DFT code projects the states on free atoms' orbitals, made orthogonal by Löwdin's method, and our own script averages over energy, so counts and shares are approximate.", "A shell's centre is the mean energy of the middle 80% of its filled states, over all its element's atoms, and its marks are the means around their 10% and 90% points. Its count includes its share of the bonds, so a formally empty shell has one too.", "Energies are from the Fermi level, and states are counted down to −17 eV. A shell may have gaps between its marks, so its centre is a mean and needn't be a level. Weight in a distant band can pull a mark far out, and the centre too.", "Densities of states are of both spins, and are converged to about 5%, except beside narrow peaks and in dips. Those at the Fermi level are averaged over about 0.1 eV, so beside a steep edge they take in its tail.", "The rest of the states lies in shells that aren't named, such as most elements' outer s, or in no orbital, as between the atoms. Most metals' empty p shells aren't projected on, so their neighbours' counts and shares take in part of that weight.", "These states are calculated without spin–orbit coupling, which would split Ta 5d and W 5d."], "structure": {"cell": {"a": 6.389, "b": 9.036, "c": 4.521}, "sites": [["Ta", "4c", 0, 0.1243, 0.25], ["W", "4c", 0, 0.6257, 0.25], ["W", "8g", 0.2473, 0.3749, 0.25]], "relaxed_in": "r²SCAN", "starting_structure": "a calculated one from the Alexandria database"}, "values": {"filled_shells": {"Ta 5d": {"electrons_per_atom": 4.0, "centre_eV": -2.5, "lower_mark_eV": -4.9, "upper_mark_eV": -0.8}, "W 5d": {"electrons_per_atom": 4.9, "centre_eV": -2.63, "lower_mark_eV": -4.8, "upper_mark_eV": -0.9}}, "states_at_the_fermi_level_per_eV_per_atom": 0.33, "mean_states_per_eV_per_atom_in_ranges_from_the_fermi_level": {"−1.5 to 0 eV": 0.94, "−0.3 to 0 eV": 0.36, "0 to 0.3 eV": 0.31, "0 to 1.5 eV": 0.43}, "shares_at_the_fermi_level_percent": {"W 5d": 58, "Ta 5d": 17, "the rest": 26}, "states_at_the_fermi_level_per_eV_per_atom_of_its_element": {"Ta 5d": 0.22, "W 5d": 0.25}}, "ground_state": {"method": "r²SCAN", "program": "our DFT code", "energy_above_hull_meV_per_atom": 8, "magnetic_order": "none"}, "notes_on_the_results": {"notes": ["Within 1.5 eV of the Fermi level the density of states, per eV and atom and averaged over about 0.1 eV, is highest (1.55) at −1.30 eV. Within 1.5 eV of the Fermi level it is lowest (0.30) at +0.05 eV."]}, "run_times": {"this_property": ["Our DFT code, r²SCAN single point with density of states (8 atoms, 392 k-points, 2,535-point k-mesh for the density of states): 14 s on 16 vCPUs (AMD EPYC)."]}}